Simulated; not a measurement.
{"formula": "Ba3In11", "space_group": "Immm", "property": "plasma frequency and Fermi velocity", "method": {"name": "r²SCAN", "program": "The DFT code and BoltzTraP2 26.3.1", "known_error": "In our tests on 28 metals, its plasma frequencies missed the measured ones by 13% in the median and were mostly too high, most of all in the magnets Fe and FeSn, at 1.7 and 2.6 times the measured."}, "notes": ["BoltzTraP2 interpolated the bands from 4349 irreducible k-points. The sums over the Fermi surface are at 300 K, without spin–orbit coupling. The plasma frequency is Drude's, unscreened. All electrons are taken to have one mean free path λ, which isn't calculated. Correlations that make electrons heavier are left out."], "structure": {"cell": {"a": 5.013, "b": 11.308, "c": 14.87}, "sites": [["Ba", "2a", 0, 0, 0], ["Ba", "4i", 0, 0, 0.3156], ["In", "2d", 0.5, 0, 0.5], ["In", "4h", 0, 0.2062, 0.5], ["In", "8l", 0, 0.2747, 0.149], ["In", "8l", 0, 0.3706, 0.3393]], "relaxed_in": "r²SCAN", "starting_structure": "a calculated one from the Alexandria database"}, "values": {"plasma_frequency_eV": 3.85, "rms_fermi_velocity_1e5_m_per_s": 6.42, "resistivity_times_mean_free_path_1e-16_ohm_m2": 23.0, "lowest_plasma_frequency_eV": 3.37, "highest_plasma_frequency_eV": 4.25, "resistivity_times_mean_free_path_along_best_axis_1e-16_ohm_m2": 20.7, "resistivity_times_mean_free_path_along_worst_axis_1e-16_ohm_m2": 27.5}, "ground_state": {"method": "r²SCAN", "program": "dft", "energy_above_hull_meV_per_atom": 43, "magnetic_order": "none"}, "notes_on_the_results": {"notes": ["The plasma frequency is 4.25 eV along c, 3.88 along a and 3.37 along b, with a root mean square of 3.85. On their own k-mesh, these sums have 0.41 states per eV and atom at the Fermi level.", "The resistivity times λ is 20.7 × 10⁻¹⁶ Ω m² along c, 21.8 along a and 27.5 along b, with a harmonic mean of 23.0."]}, "run_times": {"this_property": ["r²SCAN single point with band energies, 12 runs (14 atoms, 135 k-points): from 16 s (bands at 44 k-points) to 3.1 min (bands at 2,174 k-points) on 16 vCPUs (AMD EPYC), summing to 14 min.", "BoltzTraP2, band interpolation and Boltzmann transport, 5 runs (14 atoms, 6 bands): from 3 s (44 irreducible k-points) to 17 s (1,530 irreducible k-points) on 4 vCPUs (AMD EPYC), summing to 36 s.", "BoltzTraP2, band interpolation and Boltzmann transport (14 atoms, 6 bands, 4,349 irreducible k-points): 2.0 min on 32 vCPUs (AMD EPYC).", "Together these used 4.9 vCPU-hours."]}}